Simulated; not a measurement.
{"formula": "LaCo2Al3", "space_group": "Cmcm", "property": "relaxed structure and formation energy", "method": {"name": "r²SCAN", "program": "dft", "known_error": "On magnetic metals in our tests, it missed measured formation enthalpies by 0.08 eV per atom and volumes by 2% on average. Its competing phases and elements may have used any of our builds. Put on one zero, their energies agreed within 0.13 meV per atom in nine of ten, but about one magnetic run in fifty ended in another state."}, "notes": ["A learned potential took the relaxation's first steps, and DFT finished it. No distortion of lower symmetry was looked for, except any that an order of spins or orbitals brings, so the crystal may be unstable against one.", "The hull is built from a list of measured and predicted phases of these elements, in the same method. Most of those were relaxed by a learned potential and then loosely by DFT, which in a few left the potential's cell as it was.", "In our tests the cohesive energies of 22 transition metals missed by 0.4 eV per atom on average, and a compound carries its elements' errors in proportion.", "The states at the Fermi level are averaged over about 0.1 eV.", "A label such as Al1 counts that element's sites, in the structure's order.", "The formation energy is relative to double hcp La, ferromagnetic fcc Co (lower in r²SCAN than its usual form) and fcc Al.", "Our list of phases has no other structure of this formula, so none was compared.", "r²SCAN puts the magnetic metals Cr, Fe and Co too low in energy beside many of their compounds, so one that has been made can seem unstable, most of all where that element is among its competing phases. In our tests, the formation energies of CoSb, Co₂P, Zr₂Co, HfCo₂, FeGe, FeSi and Cr₃Si lay about 0.1 to 0.2 eV per atom above measured ones, but those of Pt's alloys with Cr or Fe (CrPt₃, FePt, FePt₃ and Fe₃Pt) lay about as far below.", "r²SCAN can give a metal moments that are too large, or that the real one lacks, and can choose the wrong order."], "values": {"formation_energy_eV_per_atom": -0.457, "energy_above_hull_meV_per_atom": 56, "cohesive_energy_eV_per_atom": 4.48, "band_gap_eV": 0.0, "states_at_fermi_level_per_eV_per_atom": 0.35, "unenhanced_sommerfeld_coefficient_mJ_per_K2_per_mol_of_atoms": 0.82, "density_g_per_cm3": 5.5, "volume_Å3_per_atom": 16.99, "magnetic_order": "antiferromagnetic", "kind_of_order_is_decided_in_this_method": true, "net_moment_μB_per_formula_unit": 0.0, "dimensions_of_bonding": 3, "is_polar": false, "nearest_neighbours_Å": {"Co–Al": 2.42, "La–Al": 3.25}, "neighbours": {"La": "11 Al at 3.25 to 3.62 Å, 2 La at 3.47 Å and 4 Co at 3.52 Å", "Co": "6 Al (2 at 2.42, 2 at 2.47 and 2 at 2.51 Å), 2 Co at 2.50 Å and 2 La at 3.52 Å", "Al1": "4 Co at 2.47 Å, 4 Al (2 at 2.63 and 2 at 2.69 Å) and 3 La (1 at 3.27 and 2 at 3.37 Å)", "Al2": "4 Co (2 at 2.42 and 2 at 2.51 Å), 3 Al (1 at 2.63 and 2 at 2.75 Å) and 4 La (1 at 3.25, 2 at 3.27 and 1 at 3.62 Å)"}, "lowest_mixture_of_other_formulas": [{"formula": "CoAl", "space_group": "Pm-3m", "share_of_atoms": 0.667, "formation_energy_eV_per_atom": -0.537, "structure_is_from": "the Materials Project"}, {"formula": "LaAl", "space_group": "Cmcm", "share_of_atoms": 0.333, "formation_energy_eV_per_atom": -0.466, "structure_is_from": "the Materials Project"}], "energy_above_that_mixture_meV_per_atom": 56}, "structure": {"cell": {"a": 10.264, "b": 7.944, "c": 5}, "sites": [["La", "4c", 0, 0.1518, 0.25], ["Co", "8e", 0.2979, 0, 0], ["Al", "4c", 0, 0.5634, 0.25], ["Al", "8g", 0.1974, 0.7737, 0.25]], "relaxed_in": "r²SCAN", "before_relaxation": {"source": "a calculated one from the Alexandria database", "space_group": "Cmcm", "cell": {"a": 10.094, "b": 7.697, "c": 5.24}, "sites": [["La", "4c", 0, 0.1492, 0.25], ["Co", "8e", 0.3003, 0, 0], ["Al", "4c", 0, 0.5574, 0.25], ["Al", "8g", 0.1984, 0.7772, 0.25]]}}, "notes_on_the_results": {"notes": ["The relaxed crystal is itself among the listed phases, one built by analogy with a form of LaNi₂Al₃."]}, "run_times": {"relaxation_and_ground_state": ["The learned potential PET-OMat, first guess at the structure, which DFT may not use (12 atoms): 9 s on 4 vCPUs (AMD EPYC).", "r²SCAN single point, 4 runs (12 atoms): from 14 s (200 k-points, light settings) to 31 s (200 k-points, spin-polarised, light settings) on 4 vCPUs (AMD EPYC), summing to 83 s.", "r²SCAN single point, 16 runs: from 7 s (12 atoms, 216 k-points, spin-polarised, light settings) to 39 s (12 atoms, 200 k-points, spin-polarised, light settings) on 16 vCPUs (AMD EPYC), summing to 5.0 min.", "r²SCAN relaxation, 6 runs: from 10 s (12 atoms, 192 k-points, 5 steps) to 48 s (12 atoms, 480 k-points, spin-polarised, 4 steps) on 16 vCPUs (AMD EPYC), summing to 2.9 min.", "r²SCAN single point, 4 runs (spin-polarised, light settings): from 22 s (24 atoms, 108 k-points) to 53 s (12 atoms, 200 k-points) on 16 vCPUs (AMD EPYC), summing to 2.0 min.", "r²SCAN single point (12 atoms, 200 k-points, spin-polarised, light settings): 67 s on 4 vCPUs (AMD EPYC).", "r²SCAN single point with band energies (12 atoms, 480 k-points, bands at 202 k-points, spin-polarised): 48 s on 16 vCPUs (AMD EPYC).", "Together these used 3.0 vCPU-hours."]}}